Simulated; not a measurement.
{"material": "Ru₂Si on 3C-SiC(110)", "family": "contacts to silicon carbide", "design": {"semiconductor": "3C-SiC", "face": "(110)", "contact": "Ru2Si"}, "name": "Ru₂Si on 3C-SiC(110)", "semiconductor": "3C-SiC", "semiconductor_face": "(110)", "contact": "Ru2Si", "contact_structure": "Co₂Si type", "contact_space_group": "Pnma", "spin": "none, so any magnetic order is left out", "terminating_element": null, "segregated_element": null, "method": "Periodic cells of alternating semiconductor and contact, each with two interfaces and its own orientation of the contact, which takes the strain. The learned potential PET-MAD chose each cell's endings and arrangement. Our DFT code then relaxed all but the semiconductor's middle in r²SCAN (PAW, 480 eV). A barrier joins r²SCAN's Fermi level to the bulk's HSE06 band edges through the electrostatic potential in that middle, with spin–orbit coupling in the valence edge. It and the interface energy are means of the cell's two interfaces. The interface energy is against the bulk semiconductor and the strained contact, whose strain energy is the learned potential's, at the chemical potentials given, which are in the middle of any range that is left free, and against the pure element for any added atoms. That with no reservoir has each cell at the potentials that favour it least, of those that the two crystals allow. A relaxation has settled once its forces are under 0.12 eV/Å and the next step promises under 0.03 eV, or once they are under 0.35 eV/Å and two steps have gained under 0.03 eV.", "check_against_measurements": {"summary": "This method failed its comparison with measurements on such contacts. Against 8 published barriers of cleanly laid or reacted contacts on bare 6H-SiC, it was 0.39 eV off (root mean square), and 0.18 eV too high on average. Seven more, on oxygen-covered 3C-SiC, were 0.71 eV too low. Over all 15, the difference between two contacts was 0.51 eV off, which is worse than the 0.41 eV of predicting none, and had the right sign in only 12 of 23 pairs that differ by 0.2 eV or more. Most compounds, and interface energies, are unchecked. The calculated gaps are 0.11 to 0.14 eV under the measured ones in Hara's thesis (Kyoto University). So these values are this method's, and aren't known to be a real contact's.", "properties": {}}, "notes": ["every interface is clean and at 0 K; the search lets the outer 3 to 4 Å of each crystal mix, which for a reactive metal can take up most or all of the contact, as that may be only 11 Å thick", "the search is short and can miss the lowest arrangement, and the barriers have no image lowering or band bending", "the k-mesh is shifted to leave out the zone's centre, so states at a band's very edge aren't sampled; a negative barrier means that the Fermi level lies in the band, and its size is rough", "VASP supplied the band edges' small steps from the k-mesh to the true extrema, and the spin–orbit shift"], "electron_barrier_eV": 0.76, "hole_barrier_eV": 1.46, "hse06_band_gap_eV": 2.22, "interface_energy_J_per_m2": 1.95, "interface_energy_with_no_reservoir_J_per_m2": 2.34, "values_are": "means over the cells", "cells_without_a_result": 0, "barrier_standard_error_eV": 0.19, "barrier_standard_error_is": "from the 0.27 eV by which such a contact's cells usually scatter", "chemical_potentials_against_the_elements_eV": {"Si": -0.36, "C": -0.36, "Ru": -0.42}, "cells": [{"contact_face": "(010)", "contact_strains_percent": [2.0, 1.3], "area_angstrom2": 40.2, "formula": "C36Ru28Si57", "electron_barrier_eV": 0.81, "hole_barrier_eV": 1.41, "interface_energy_J_per_m2": 1.94, "rough_electron_barriers_at_the_semiconductors_upper_and_lower_faces_from_the_field_in_its_middle_eV": [0.66, 0.95], "k_mesh": [6, 4, 1], "largest_force_eV_per_angstrom": 0.078, "relaxation_settled": true, "thickest_mixed_layer_angstrom": 0.0, "contact_atoms": 42, "contact_atoms_over_3.6_angstrom_from_the_semiconductors": 29, "structure_from_the_learned_potential": {"lattice_angstrom": [[3.079, 4.354, 0.0], [-6.157, 4.354, 0.0], [-0.638, -1.528, 35.526]], "species": ["Ru", "Ru", "Ru", "Si", "Ru", "Si", "Ru", "Si", "Si", "Ru", "Ru", "Ru", "Si", "Si", "Si", "Si", "Si", "C", "Si", "C", "C", "C", "C", "Si", "Si", "Si", "C", "Si", "C", "Si", "C", "Si", "C", "Si", "C", "Si", "C", "Si", "C", "Si", "C", "Si", "C", "Si", "C", "Si", "C", "Si", "C", "Si", "C", "Si", "C", "Si", "C", "Si", "C", "Si", "C", "Si", "C", "Si", "C", "Si", "C", "Si", "C", "Si", "C", "Si", "C", "Si", "C", "Si", "C", "Si", "C", "C", "Si", "C", "Si", "C", "Si", "Si", "C", "C", "Si", "Si", "Si", "Si", "Si", "Ru", "Ru", "Ru", "Ru", "Si", "Si", "Si", "Si", "Ru", "Ru", "Ru", "Ru", "Si", "Ru", "Ru", "Si", "Ru", "Ru", "Ru", "Si", "Ru", "Si", "Ru", "Ru", "Si", "Ru", "Ru", "Si", "Ru", "Ru"], "cartesian_positions_angstrom": [[2.426, 3.639, -13.74], [-1.088, 6.888, -13.662], [-1.411, 2.428, -13.663], [0.801, 1.261, -13.637], [-2.978, 5.043, -13.575], [0.165, 4.798, -13.466], [0.416, 3.062, -11.87], [-3.455, 6.678, -11.813], [-2.609, 3.309, -11.75], [-4.896, 4.21, -11.676], [-1.545, 1.221, -11.039], [-1.463, 5.568, -11.013], [0.041, 4.193, -9.914], [2.998, 4.286, -9.877], [-3.424, 4.7, -9.808], [-1.576, 2.181, -8.669], [-1.523, 6.51, -8.628], [-3.109, 3.325, -8.492], [-4.54, 6.441, -8.4], [0.036, 3.172, -8.408], [-3.065, 7.615, -8.384], [-1.557, 1.1, -7.011], [-1.531, 5.436, -7.0], [0.003, 4.342, -6.932], [-3.07, 4.338, -6.919], [-0.009, 0.022, -6.892], [-4.608, 5.422, -6.848], [-1.537, 6.524, -5.42], [-3.073, 3.256, -5.384], [-4.619, 6.54, -5.362], [-3.081, 7.62, -5.377], [-1.542, 2.173, -5.421], [-0.002, 3.269, -5.383], [-3.079, 4.354, -3.848], [-1.539, 5.442, -3.848], [-6.157, 4.354, -3.848], [-4.618, 5.442, -3.848], [0.0, 4.354, -3.848], [-1.539, 1.088, -3.848], [-1.539, 6.531, -2.309], [-3.079, 3.265, -2.309], [-4.618, 6.531, -2.309], [-3.079, 7.619, -2.309], [-1.539, 2.177, -2.309], [0.0, 3.265, -2.309], [-3.079, 4.354, -0.77], [-1.539, 5.442, -0.77], [-6.157, 4.354, -0.77], [-4.618, 5.442, -0.77], [0.0, 4.354, -0.77], [-1.539, 1.088, -0.77], [-1.539, 6.531, 0.77], [-3.079, 3.265, 0.77], [-4.618, 6.531, 0.77], [-3.079, 7.619, 0.77], [-1.539, 2.177, 0.77], [0.0, 3.265, 0.77], [-3.079, 4.354, 2.309], [-1.539, 5.442, 2.309], [-6.157, 4.354, 2.309], [-4.618, 5.442, 2.309], [0.0, 4.354, 2.309], [-1.539, 1.088, 2.309], [-1.539, 6.531, 3.848], [-3.079, 3.265, 3.848], [-4.618, 6.531, 3.848], [-3.079, 7.619, 3.848], [-1.539, 2.177, 3.848], [0.0, 3.265, 3.848], [-3.07, 4.349, 5.411], [-1.532, 5.433, 5.368], [-6.156, 4.377, 5.368], [-4.607, 5.453, 5.41], [-0.01, 4.339, 5.384], [-1.556, 1.084, 5.408], [-1.538, 6.544, 6.874], [-3.056, 7.64, 6.858], [-0.036, 3.228, 6.914], [1.555, 2.213, 6.954], [-3.07, 3.265, 6.985], [-1.554, 2.123, 7.0], [-1.566, 5.505, 8.414], [-0.084, 4.322, 8.416], [-6.024, 4.295, 8.442], [1.555, 5.248, 8.513], [-4.582, 5.556, 8.543], [-3.068, 4.368, 8.571], [-1.795, 6.897, 9.677], [-4.502, 6.351, 10.323], [-1.727, 1.274, 10.342], [-0.609, 3.401, 10.516], [-2.986, 3.339, 10.794], [-2.529, 6.935, 11.896], [-0.002, 1.335, 11.988], [1.066, 3.86, 12.003], [-0.376, 5.81, 12.2], [-3.912, 4.962, 12.206], [-0.375, 3.09, 13.9], [-3.027, 8.384, 13.894], [-3.669, 3.392, 13.911], [-1.734, 5.279, 14.061], [-4.312, 6.272, 14.075], [1.103, 5.571, 14.107], [-0.355, 5.801, 16.007], [-2.463, 7.134, 15.948], [1.031, 3.638, 16.009], [-3.66, 4.893, 15.956], [-0.007, 1.113, 15.987], [-1.755, 3.287, 15.912], [1.091, 5.68, 17.937], [-3.157, 8.379, 17.936], [-4.249, 6.16, 17.922], [-0.374, 3.097, 17.897], [-1.683, 5.277, 17.973], [-3.685, 3.464, 17.968], [-0.324, 5.824, 19.926], [-2.45, 7.134, 19.892], [1.03, 3.631, 19.715], [-3.638, 4.974, 19.968], [-0.016, 1.147, 19.883], [-1.72, 3.25, 19.984]]}, "structure_relaxed_in_r2scan": {"lattice_angstrom": [[3.079, 4.354, 0.0], [-6.157, 4.354, 0.0], [-0.652, -1.512, 35.567]], "species": ["Ru", "Ru", "Ru", "Si", "Ru", "Si", "Ru", "Si", "Si", "Ru", "Ru", "Ru", "Si", "Si", "Si", "Si", "Si", "C", "Si", "C", "C", "C", "C", "Si", "Si", "Si", "C", "Si", "C", "Si", "C", "Si", "C", "Si", "C", "Si", "C", "Si", "C", "Si", "C", "Si", "C", "Si", "C", "Si", "C", "Si", "C", "Si", "C", "Si", "C", "Si", "C", "Si", "C", "Si", "C", "Si", "C", "Si", "C", "Si", "C", "Si", "C", "Si", "C", "Si", "C", "Si", "C", "Si", "C", "Si", "C", "C", "Si", "C", "Si", "C", "Si", "Si", "C", "C", "Si", "Si", "Si", "Si", "Si", "Ru", "Ru", "Ru", "Ru", "Si", "Si", "Si", "Si", "Ru", "Ru", "Ru", "Ru", "Si", "Ru", "Ru", "Si", "Ru", "Ru", "Ru", "Si", "Ru", "Si", "Ru", "Ru", "Si", "Ru", "Ru", "Si", "Ru", "Ru"], "cartesian_positions_angstrom": [[2.423, 3.557, -13.789], [-1.077, 6.866, -13.662], [-1.404, 2.448, -13.715], [0.763, 1.227, -13.651], [-2.989, 5.038, -13.613], [0.197, 4.777, -13.543], [0.422, 3.101, -11.908], [-3.474, 6.645, -11.838], [-2.604, 3.323, -11.793], [-4.9, 4.17, -11.721], [-1.5, 1.264, -11.029], [-1.472, 5.535, -11.065], [0.079, 4.205, -9.936], [3.036, 4.325, -9.882], [-3.444, 4.701, -9.817], [-1.57, 2.196, -8.657], [-1.531, 6.506, -8.615], [-3.122, 3.319, -8.499], [-4.541, 6.458, -8.396], [0.036, 3.193, -8.42], [-3.063, 7.628, -8.4], [-1.556, 1.107, -7.001], [-1.54, 5.431, -6.994], [0.004, 4.347, -6.927], [-3.08, 4.334, -6.918], [-0.007, 0.027, -6.891], [-4.612, 5.432, -6.846], [-1.539, 6.524, -5.419], [-3.076, 3.256, -5.384], [-4.62, 6.54, -5.36], [-3.082, 7.621, -5.378], [-1.542, 2.176, -5.417], [-0.003, 3.27, -5.382], [-3.079, 4.354, -3.848], [-1.539, 5.442, -3.848], [-6.157, 4.354, -3.848], [-4.618, 5.442, -3.848], [0.0, 4.354, -3.848], [-1.539, 1.088, -3.848], [-1.539, 6.531, -2.309], [-3.079, 3.265, -2.309], [-4.618, 6.531, -2.309], [-3.079, 7.619, -2.309], [-1.539, 2.177, -2.309], [0.0, 3.265, -2.309], [-3.079, 4.354, -0.77], [-1.539, 5.442, -0.77], [-6.157, 4.354, -0.77], [-4.618, 5.442, -0.77], [0.0, 4.354, -0.77], [-1.539, 1.088, -0.77], [-1.539, 6.531, 0.77], [-3.079, 3.265, 0.77], [-4.618, 6.531, 0.77], [-3.079, 7.619, 0.77], [-1.539, 2.177, 0.77], [0.0, 3.265, 0.77], [-3.079, 4.354, 2.309], [-1.539, 5.442, 2.309], [-6.157, 4.354, 2.309], [-4.618, 5.442, 2.309], [0.0, 4.354, 2.309], [-1.539, 1.088, 2.309], [-1.539, 6.531, 3.848], [-3.079, 3.265, 3.848], [-4.618, 6.531, 3.848], [-3.079, 7.619, 3.848], [-1.539, 2.177, 3.848], [0.0, 3.265, 3.848], [-3.065, 4.352, 5.412], [-1.527, 5.436, 5.369], [-6.153, 4.373, 5.369], [-4.604, 5.452, 5.415], [-0.003, 4.342, 5.375], [-1.55, 1.084, 5.406], [-1.532, 6.546, 6.873], [-3.05, 7.642, 6.861], [-0.022, 3.228, 6.898], [1.565, 2.215, 6.958], [-3.064, 3.269, 6.99], [-1.542, 2.131, 6.987], [-1.548, 5.514, 8.418], [-0.068, 4.332, 8.383], [-6.005, 4.294, 8.445], [1.569, 5.259, 8.512], [-4.57, 5.56, 8.563], [-3.052, 4.375, 8.586], [-1.736, 6.903, 9.7], [-4.506, 6.334, 10.351], [-1.74, 1.296, 10.329], [-0.574, 3.413, 10.461], [-2.913, 3.382, 10.861], [-2.565, 6.775, 11.877], [-0.082, 1.438, 11.999], [1.072, 3.889, 11.968], [-0.404, 5.799, 12.196], [-4.099, 4.873, 12.219], [-0.364, 3.123, 13.898], [-3.128, 8.389, 13.852], [-3.736, 3.384, 13.953], [-1.768, 5.255, 14.057], [-4.328, 6.256, 14.067], [1.044, 5.63, 14.108], [-0.392, 5.764, 16.015], [-2.495, 7.131, 15.919], [0.984, 3.606, 15.997], [-3.699, 4.892, 15.956], [-0.056, 1.093, 15.988], [-1.763, 3.27, 15.924], [1.046, 5.657, 17.946], [-3.135, 8.363, 17.929], [-4.272, 6.175, 17.926], [-0.389, 3.085, 17.91], [-1.706, 5.287, 17.968], [-3.693, 3.469, 17.948], [-0.362, 5.819, 19.93], [-2.469, 7.112, 19.917], [1.003, 3.604, 19.754], [-3.68, 4.952, 19.952], [-0.061, 1.095, 19.869], [-1.737, 3.247, 19.971]]}}, {"contact_face": "(001)", "contact_strains_percent": [1.3, -5.8], "area_angstrom2": 40.2, "formula": "C42Ru24Si58", "electron_barrier_eV": 0.72, "hole_barrier_eV": 1.5, "interface_energy_J_per_m2": 1.96, "k_mesh": [6, 4, 1], "largest_force_eV_per_angstrom": 0.081, "relaxation_settled": true, "thickest_mixed_layer_angstrom": 0.0, "contact_atoms": 37, "contact_atoms_over_3.6_angstrom_from_the_semiconductors": 23, "structure_from_the_learned_potential": {"lattice_angstrom": [[3.079, 4.354, 0.0], [-6.157, 4.354, 0.0], [2.936, -1.25, 35.191]], "species": ["Ru", "Ru", "Ru", "Ru", "Si", "Si", "Ru", "Si", "Ru", "Ru", "Ru", "Si", "Si", "Si", "Si", "Si", "C", "Si", "C", "C", "C", "C", "Si", "C", "Si", "Si", "Si", "C", "Si", "C", "Si", "C", "Si", "C", "Si", "C", "Si", "C", "Si", "C", "Si", "C", "Si", "C", "Si", "C", "Si", "C", "Si", "C", "Si", "C", "Si", "C", "Si", "C", "Si", "C", "Si", "C", "Si", "C", "Si", "C", "Si", "C", "Si", "C", "Si", "C", "Si", "C", "Si", "C", "Si", "C", "Si", "C", "Si", "C", "C", "Si", "C", "Si", "Si", "C", "Si", "C", "C", "Si", "C", "Si", "C", "Si", "Si", "C", "Si", "C", "Si", "Si", "Ru", "Ru", "Ru", "Ru", "Si", "Si", "Ru", "Ru", "Ru", "Ru", "Si", "Si", "Ru", "Ru", "Ru", "Ru", "Si", "Si", "Ru", "Ru", "Ru", "Ru", "Si", "Si"], "cartesian_positions_angstrom": [[1.987, 4.244, -13.775], [-0.71, 6.211, -13.706], [-2.471, 4.228, -13.49], [0.576, 1.864, -13.298], [-3.209, 6.349, -12.684], [-0.164, 4.018, -12.608], [-4.917, 3.825, -11.966], [-2.699, 2.838, -11.69], [1.626, 5.331, -11.035], [-1.447, 5.402, -10.989], [-4.657, 6.238, -10.736], [0.099, 3.876, -10.045], [-3.293, 4.43, -9.949], [-5.964, 4.268, -9.912], [-1.573, 2.111, -8.62], [-1.517, 6.442, -8.598], [-3.108, 3.259, -8.482], [1.563, 2.237, -8.401], [-3.004, 7.621, -8.372], [-0.043, 3.208, -8.346], [1.524, 5.428, -6.982], [-1.546, 5.43, -6.964], [-3.074, 4.334, -6.934], [-4.593, 5.446, -6.909], [-0.021, 4.353, -6.906], [0.019, 0.024, -6.894], [-1.542, 6.527, -5.41], [-3.078, 3.258, -5.391], [-4.612, 6.54, -5.375], [-3.076, 7.627, -5.375], [-1.542, 2.17, -5.413], [-0.002, 3.261, -5.375], [-3.079, 4.354, -3.848], [-1.539, 5.442, -3.848], [-6.157, 4.354, -3.848], [-4.618, 5.442, -3.848], [0.0, 4.354, -3.848], [-1.539, 1.088, -3.848], [-1.539, 6.531, -2.309], [-3.079, 3.265, -2.309], [-4.618, 6.531, -2.309], [-3.079, 7.619, -2.309], [-1.539, 2.177, -2.309], [0.0, 3.265, -2.309], [-3.079, 4.354, -0.77], [-1.539, 5.442, -0.77], [-6.157, 4.354, -0.77], [-4.618, 5.442, -0.77], [0.0, 4.354, -0.77], [-1.539, 1.088, -0.77], [-1.539, 6.531, 0.77], [-3.079, 3.265, 0.77], [-4.618, 6.531, 0.77], [-3.079, 7.619, 0.77], [-1.539, 2.177, 0.77], [0.0, 3.265, 0.77], [-3.079, 4.354, 2.309], [-1.539, 5.442, 2.309], [-6.157, 4.354, 2.309], [-4.618, 5.442, 2.309], [0.0, 4.354, 2.309], [-1.539, 1.088, 2.309], [-1.539, 6.531, 3.848], [-3.079, 3.265, 3.848], [-4.618, 6.531, 3.848], [-3.079, 7.619, 3.848], [-1.539, 2.177, 3.848], [0.0, 3.265, 3.848], [-3.077, 4.35, 5.392], [-1.539, 5.442, 5.4], [-6.154, 4.353, 5.383], [-4.617, 5.441, 5.377], [-0.001, 4.355, 5.397], [-1.537, 1.088, 5.392], [1.539, 2.18, 6.906], [-3.074, 7.613, 6.916], [-1.537, 2.175, 6.937], [-3.077, 3.26, 6.932], [-1.537, 6.523, 6.953], [-0.001, 3.271, 6.945], [-4.617, 5.444, 8.422], [-6.144, 4.352, 8.442], [-1.53, 1.076, 8.478], [-3.078, 4.345, 8.472], [-0.009, 4.361, 8.506], [-1.546, 5.442, 8.521], [1.522, 2.22, 9.928], [-3.079, 7.59, 9.974], [-3.056, 3.221, 9.993], [-1.518, 2.164, 10.019], [-0.013, 3.28, 10.055], [-1.54, 6.507, 10.112], [-4.605, 5.4, 11.287], [-6.13, 4.36, 11.429], [-3.132, 4.324, 11.517], [1.502, 5.421, 11.56], [-0.016, 4.289, 11.719], [-1.527, 5.482, 11.737], [-1.923, 2.416, 12.943], [-4.726, 5.659, 13.084], [-1.088, 7.23, 13.319], [2.28, 4.792, 13.585], [0.152, 3.104, 13.87], [-2.396, 4.932, 13.827], [-0.317, 5.071, 15.13], [-3.506, 6.999, 14.7], [-4.939, 4.914, 15.322], [-2.129, 2.705, 15.34], [-1.696, 6.65, 16.143], [1.687, 4.308, 16.155], [-3.206, 4.218, 16.79], [-0.152, 2.049, 16.561], [-0.873, 4.176, 17.402], [-4.052, 6.38, 17.497], [-2.439, 1.973, 17.895], [-5.548, 4.202, 17.994], [-1.688, 6.38, 18.612], [1.419, 4.229, 18.828], [-2.941, 4.273, 19.245], [-0.134, 2.291, 19.204], [-0.455, 4.994, 20.083], [-3.526, 6.948, 20.074], [-1.992, 2.635, 20.7], [-4.936, 5.011, 20.265]]}, "structure_relaxed_in_r2scan": {"lattice_angstrom": [[3.079, 4.354, 0.0], [-6.157, 4.354, 0.0], [2.864, -1.217, 35.2]], "species": ["Ru", "Ru", "Ru", "Ru", "Si", "Si", "Ru", "Si", "Ru", "Ru", "Ru", "Si", "Si", "Si", "Si", "Si", "C", "Si", "C", "C", "C", "C", "Si", "C", "Si", "Si", "Si", "C", "Si", "C", "Si", "C", "Si", "C", "Si", "C", "Si", "C", "Si", "C", "Si", "C", "Si", "C", "Si", "C", "Si", "C", "Si", "C", "Si", "C", "Si", "C", "Si", "C", "Si", "C", "Si", "C", "Si", "C", "Si", "C", "Si", "C", "Si", "C", "Si", "C", "Si", "C", "Si", "C", "Si", "C", "Si", "C", "Si", "C", "C", "Si", "C", "Si", "Si", "C", "Si", "C", "C", "Si", "C", "Si", "C", "Si", "Si", "C", "Si", "C", "Si", "Si", "Ru", "Ru", "Ru", "Ru", "Si", "Si", "Ru", "Ru", "Ru", "Ru", "Si", "Si", "Ru", "Ru", "Ru", "Ru", "Si", "Si", "Ru", "Ru", "Ru", "Ru", "Si", "Si"], "cartesian_positions_angstrom": [[2.017, 4.229, -13.793], [-0.588, 6.162, -13.667], [-2.416, 4.229, -13.505], [0.614, 1.825, -13.279], [-3.161, 6.352, -12.688], [-0.125, 3.959, -12.586], [-4.818, 3.774, -11.929], [-2.597, 2.896, -11.66], [1.617, 5.298, -11.135], [-1.454, 5.373, -10.986], [-4.666, 6.215, -10.765], [0.114, 3.916, -10.035], [-3.308, 4.431, -9.929], [-6.024, 4.22, -9.954], [-1.571, 2.136, -8.595], [-1.532, 6.45, -8.573], [-3.121, 3.26, -8.472], [1.555, 2.226, -8.424], [-3.018, 7.626, -8.378], [-0.04, 3.22, -8.354], [1.52, 5.429, -6.978], [-1.553, 5.431, -6.951], [-3.081, 4.334, -6.921], [-4.598, 5.449, -6.91], [-0.027, 4.358, -6.9], [0.017, 0.024, -6.895], [-1.547, 6.53, -5.405], [-3.082, 3.256, -5.386], [-4.613, 6.541, -5.379], [-3.079, 7.629, -5.374], [-1.544, 2.173, -5.41], [-0.004, 3.261, -5.375], [-3.079, 4.354, -3.848], [-1.539, 5.442, -3.848], [-6.157, 4.354, -3.848], [-4.618, 5.442, -3.848], [0.0, 4.354, -3.848], [-1.539, 1.088, -3.848], [-1.539, 6.531, -2.309], [-3.079, 3.265, -2.309], [-4.618, 6.531, -2.309], [-3.079, 7.619, -2.309], [-1.539, 2.177, -2.309], [0.0, 3.265, -2.309], [-3.079, 4.354, -0.77], [-1.539, 5.442, -0.77], [-6.157, 4.354, -0.77], [-4.618, 5.442, -0.77], [0.0, 4.354, -0.77], [-1.539, 1.088, -0.77], [-1.539, 6.531, 0.77], [-3.079, 3.265, 0.77], [-4.618, 6.531, 0.77], [-3.079, 7.619, 0.77], [-1.539, 2.177, 0.77], [0.0, 3.265, 0.77], [-3.079, 4.354, 2.309], [-1.539, 5.442, 2.309], [-6.157, 4.354, 2.309], [-4.618, 5.442, 2.309], [0.0, 4.354, 2.309], [-1.539, 1.088, 2.309], [-1.539, 6.531, 3.848], [-3.079, 3.265, 3.848], [-4.618, 6.531, 3.848], [-3.079, 7.619, 3.848], [-1.539, 2.177, 3.848], [0.0, 3.265, 3.848], [-3.079, 4.35, 5.388], [-1.54, 5.441, 5.399], [-6.155, 4.353, 5.382], [-4.618, 5.441, 5.375], [-0.002, 4.353, 5.397], [-1.538, 1.087, 5.392], [1.539, 2.177, 6.904], [-3.077, 7.614, 6.916], [-1.538, 2.174, 6.935], [-3.08, 3.258, 6.926], [-1.541, 6.524, 6.951], [-0.002, 3.268, 6.945], [-4.617, 5.444, 8.42], [-6.145, 4.355, 8.44], [-1.532, 1.075, 8.476], [-3.079, 4.343, 8.462], [-0.01, 4.359, 8.504], [-1.547, 5.44, 8.516], [1.526, 2.218, 9.922], [-3.082, 7.597, 9.973], [-3.059, 3.219, 9.981], [-1.519, 2.163, 10.008], [-0.011, 3.274, 10.052], [-1.551, 6.501, 10.111], [-4.604, 5.41, 11.285], [-6.122, 4.366, 11.431], [-3.149, 4.316, 11.502], [1.494, 5.429, 11.563], [-0.012, 4.284, 11.722], [-1.523, 5.474, 11.746], [-1.874, 2.43, 12.918], [-4.709, 5.615, 13.083], [-1.059, 7.233, 13.289], [2.305, 4.78, 13.585], [0.167, 3.07, 13.936], [-2.407, 5.0, 13.829], [-0.314, 5.089, 15.122], [-3.515, 6.988, 14.637], [-4.932, 4.956, 15.365], [-2.136, 2.701, 15.307], [-1.74, 6.669, 16.136], [1.732, 4.317, 16.153], [-3.209, 4.21, 16.797], [-0.135, 2.086, 16.57], [-0.892, 4.179, 17.369], [-4.048, 6.385, 17.558], [-2.439, 1.965, 17.838], [-5.532, 4.211, 18.023], [-1.671, 6.409, 18.628], [1.427, 4.227, 18.772], [-2.874, 4.279, 19.27], [-0.204, 2.354, 19.236], [-0.392, 5.033, 20.072], [-3.562, 6.947, 20.09], [-2.015, 2.618, 20.803], [-4.936, 5.043, 20.243]]}}], "notes_on_the_results": {"notes": ["the search could add or remove atoms at the chemical potentials given, as if from a reservoir, and the interface energy includes what that gained; had the two crystals been their only source, with pure elements left over, the same cells would give 2.34 J/m², or less if those elements reacted in turn"]}, "run_times": ["structure search with the learned potential PET-MAD, 2 runs (121 to 124 atoms): 673 to 768 s each on 16 vCPUs (AMD EPYC).", "r²SCAN relaxation in our DFT code, 2 runs (121 to 124 atoms): 108 to 155 s each on 16 vCPUs (AMD EPYC, Intel Xeon).", "r²SCAN single point in our DFT code (121 atoms): 375 s on 16 vCPUs (AMD EPYC).", "r²SCAN single point in our DFT code (124 atoms): 107 s on 16 vCPUs (AMD EPYC)."]}